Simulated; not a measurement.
{"formula": "V5Cr4", "space_group": "I4/mmm", "property": "electric field gradients and quadrupole couplings", "method": {"name": "r²SCAN", "program": "dft", "known_error": "In our tests on 74 crystals, none a known magnet or with a U, 83 quadrupole couplings lay typically 10% from the measured ones, but small ones can be far off, and in four salts with nearly degenerate d orbitals Fe's Mössbauer splittings were mostly 1.6 to 3 times too large."}, "notes": ["The gradients are for atoms at rest. Vzz is the tensor's principal value of largest size. A coupling is the size of eQVzz/h, for the isotope's tabulated quadrupole moment Q (Stone, IAEA, INDC(NDS)-0833, 2021). A site's number counts its element's sites in the structure's order.", "The gradients are those of the magnetic state, whose order, uneven filling of the orbitals or slight distortion can give a site a gradient or an asymmetry that the structure's symmetry forbids. Where it makes a site's atoms differ, the largest is given. An NQR line leaves out the hyperfine field of that order, which would split it.", "The remaining notes are on the crystal's structure and ground state.", "r²SCAN puts the magnetic metals Cr, Fe and Co too low in energy beside many of their compounds, so one that has been made can seem unstable, most of all where that element is among its competing phases.", "r²SCAN can give a metal moments that are too large, or that the real one lacks, and can choose the wrong order."], "caution": "Some of these results are doubtful; see the notes after them.", "values": {"sites": {"V1": {"Vzz_1e21_V_per_m2": 0.1, "asymmetry": 0.0, "Vzz_axis": "along c", "isotope": "51V", "quadrupole_coupling_size_MHz": 0.122, "highest_NQR_line_MHz": 0.026}, "V2": {"Vzz_1e21_V_per_m2": 0.23, "asymmetry": 0.36, "Vzz_axis": "at right angles to c", "isotope": "51V", "quadrupole_coupling_size_MHz": 0.285, "highest_NQR_line_MHz": 0.06}, "Cr": {"Vzz_1e21_V_per_m2": 0.4, "asymmetry": 0.72, "isotope": "53Cr", "quadrupole_coupling_size_MHz": 1.46, "highest_NQR_line_MHz": 0.789}}}, "structure": {"cell": {"a": 8.798, "c": 2.925}, "sites": [["V", "2a", 0, 0, 0], ["V", "8i", 0.3263, 0, 0], ["Cr", "8h", 0.3321, 0.3321, 0]], "relaxed_in": "r²SCAN", "starting_structure": "a calculated one from the Alexandria database"}, "ground_state": {"method": "r²SCAN", "program": "dft", "energy_above_hull_meV_per_atom": 37, "magnetic_order": "antiferromagnetic"}, "notes_on_the_results": {"notes": ["At V1, a coarser mesh of k-points changes the gradient by 5%.", "By Löwdin's projections, V1's d orbitals hold 3.92 electrons, and dxy + dx²−y² − (dxz + dyz)/2 − dz² is 0.00, with z along the axis of Vzz; V2's d orbitals hold 3.98 electrons, and dxy + dx²−y² − (dxz + dyz)/2 − dz² is 0.00, with z along the axis of Vzz. These counts move charge from anions to cations, so they compare only between sites with like neighbours, and to about 0.03 electron. A positive imbalance makes Vzz more positive, but uneven p orbitals, which aren't counted, often outweigh it.", "At Cr, a coarser mesh of k-points may change the gradient by up to a quarter, or by 0.04 × 10²¹ V/m² where it is small."]}, "run_times": {"this_property": ["r²SCAN single point with electric field gradients, 2 runs (18 atoms, spin-polarised): 49 s (384 k-points) and 71 s (750 k-points) on 16 vCPUs (Intel Xeon).", "r²SCAN single point (18 atoms, 384 k-points, spin-polarised): 64 s on 16 vCPUs (Intel Xeon).", "Together these used 49 vCPU-minutes."]}}